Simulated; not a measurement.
{"material": "amorphous B₅₆Al₁₈Mg₁₈Si₈ oxide", "family": "silicate glasses and oxynitrides", "design": {"base": "B", "second": "Al", "second_percent": 18, "third": "Si", "third_percent": 8, "fourth": "Mg", "fourth_percent": 18, "nitrogen": 0}, "nominal_atomic_percent": {"Al": 7.35, "B": 22.86, "Mg": 7.35, "O": 59.18, "Si": 3.27}, "method": "One cell of this glass, which learned potentials quenched from the melt and DFT then relaxed. One cell's values scatter about the glass's. Springs kept the hot anions from pairing. So fast a quench leaves more disorder than a real glass has, and the composition may really crystallise or unmix. VASP then calculated the cells in r²SCAN+rVV10 at one k-point, without spin. A learned potential proposes how the ions follow a strain or a field, and directions in which it slides are pinned. That can leave one cell's modulus a fifth too high. The moduli are Voigt's averages, an upper bound. Neighbours are counted within 1.32 times the cation's usual distance to its three nearest anions, and their means are over the cations. The mean bond length averages each kind of bond's median. The formation energy is from the elements' crystals and molecules, with no correction. The electrons' responses are plain r²SCAN's. The spectrum is of independent electrons on a finer mesh, with the empty bands raised by HSE06's shift. Tauc's line is fitted where α is 30,000 to 200,000 per cm, and no gap is given where it ends well below the cells' lowest transitions. The index is at 633 nm, from ε∞ in a finite field, with that spectrum's dispersion.", "check_against_measurements": {"summary": "Against measurements on dense films and bulk glasses of oxides and oxynitrides, this method's mean error, and its root-mean-square error in a change, were: density 1% low and 5% (45 cases); Young's modulus 18% low and 21% (29 cases); index 1% high and 3% (34 cases); dielectric constant κ 3% low and 37% (76 cases); Tauc gap 13% low and 23% (31 cases, and 1 with no value). Over amorphous materials of all sorts, they were 1% high and 2% for 50 bond lengths, and 1% high and 13% for 53 coordination numbers. No formation energy or thermal conductivity was compared.", "properties": {"density": {"bar": "met", "least_change_taken_as_resolved": "12%"}, "Young's modulus": {"bar": "missed, with an error in a change of 21% (23% among films), against a bar of 11% and 64% for predicting no change", "least_change_taken_as_resolved": "26%"}, "refractive index": {"bar": "missed, with an error in a change of 4.1% among films, against a bar of 3.5% and 19% for predicting no change", "least_change_taken_as_resolved": "7%"}, "dielectric constant κ": {"bar": "missed, with an error in a change of 37% (45% among films), against a bar of 15% and 90% for predicting no change", "least_change_taken_as_resolved": "57%"}, "Tauc gap": {"bar": "missed, with an error in a change of 23%, against a bar of 9% and 39% for predicting no change", "least_change_taken_as_resolved": "26%"}, "mean bond length": {"bar": "missed, with an error in a change of 2.7% among films, against a bar of 2% and 22% for predicting no change", "least_change_taken_as_resolved": "4%"}, "mean coordination number": {"bar": "missed, with an error in a change of 13% (15% among films), against a bar of 10% and 69% for predicting no change", "least_change_taken_as_resolved": "17%"}}}, "atoms_in_the_cell": {"Al": 7, "B": 23, "Mg": 7, "O": 58, "Si": 3}, "density_g_per_cm3": 2.371, "youngs_modulus_gpa": 60.044, "mean_coordination": 3.7, "mean_bond_length_angstrom": 1.639, "formation_energy_ev_per_atom": -2.77, "static_dielectric_constant": 5.258, "refractive_index": 1.546, "tauc_gap_ev": 7.122, "bulk_modulus_gpa": 46.03, "shear_modulus_gpa": 23.407, "electronic_dielectric_constant": 2.36, "hse06_gap_between_levels_at_gamma_ev": 6.339, "failures": [], "structure_from_the_learned_potential": {"cubic_cell_side_angstrom": 10.542, "positions_angstrom": {"Al": [[6.698, 3.101, 6.234], [7.795, 6.18, 2.87], [0.758, 1.121, 9.961], [1.735, 3.784, 5.576], [5.647, 9.552, 10.446], [1.594, 8.503, 2.182], [0.701, 3.938, 0.694]], "B": [[1.32, 1.461, 7.269], [0.67, 8.264, 6.198], [5.337, 5.017, 9.074], [4.953, 9.433, 5.29], [6.449, 1.171, 1.949], [8.477, 6.755, 7.881], [6.246, 0.886, 4.618], [4.616, 2.702, 2.226], [8.209, 8.873, 4.096], [10.069, 5.359, 9.128], [5.362, 5.494, 6.462], [10.091, 5.052, 4.022], [1.88, 9.781, 4.624], [4.981, 2.61, 8.592], [9.487, 0.344, 3.997], [9.004, 9.754, 6.19], [1.723, 6.088, 3.515], [2.085, 6.319, 6.859], [2.886, 4.308, 2.772], [8.846, 4.459, 7.324], [2.827, 1.329, 5.469], [4.119, 7.548, 6.603], [3.033, 9.762, 0.154]], "Mg": [[4.586, 6.934, 3.623], [9.676, 2.41, 5.472], [9.252, 9.718, 1.219], [4.538, 10.456, 7.967], [4.258, 10.441, 2.664], [3.231, 1.999, 0.061], [9.585, 7.246, 0.163]], "O": [[0.368, 6.102, 3.559], [2.934, 2.586, 5.046], [3.686, 1.745, 1.944], [2.496, 4.993, 3.987], [0.656, 0.873, 8.267], [1.185, 9.543, 3.511], [0.189, 5.368, 10.297], [7.667, 7.803, 7.913], [4.764, 6.602, 5.776], [4.735, 3.806, 9.284], [4.272, 1.554, 9.027], [9.504, 6.607, 8.829], [5.986, 8.045, 0.627], [1.722, 9.057, 5.767], [9.782, 1.529, 3.356], [3.075, 9.194, 1.429], [3.992, 9.467, 9.77], [4.175, 3.93, 2.717], [0.908, 6.928, 6.503], [5.722, 0.244, 1.095], [0.164, 8.337, 1.244], [6.374, 9.878, 8.872], [8.959, 9.817, 3.305], [0.117, 4.052, 4.757], [8.776, 5.072, 3.743], [1.422, 2.714, 10.252], [7.844, 7.765, 3.492], [8.629, 9.058, 10.018], [2.576, 0.968, 6.809], [1.984, 4.336, 1.793], [9.762, 3.364, 1.456], [5.883, 4.547, 5.705], [0.81, 2.514, 6.551], [4.552, 8.858, 6.536], [5.887, 2.498, 7.613], [7.869, 1.189, 1.624], [9.962, 8.67, 6.346], [2.274, 5.012, 6.708], [6.005, 6.123, 2.41], [5.942, 2.525, 2.017], [9.787, 4.303, 8.324], [8.037, 6.355, 1.068], [2.85, 0.264, 4.56], [5.464, 0.154, 5.548], [10.135, 0.867, 0.728], [2.151, 0.21, 10.468], [4.711, 8.855, 4.105], [8.269, 5.677, 7.07], [5.418, 5.608, 7.84], [9.619, 0.374, 5.355], [8.562, 10.227, 7.457], [6.116, 0.521, 3.32], [2.46, 7.109, 3.003], [8.417, 3.392, 6.625], [3.075, 7.189, 7.358], [7.921, 9.229, 5.359], [5.874, 5.627, 10.169], [7.011, 1.909, 5.023]], "Si": [[9.327, 1.871, 1.763], [7.88, 9.305, 8.594], [6.4, 6.545, 0.84]]}}, "structure_relaxed_by_dft": {"cubic_cell_side_angstrom": 10.43, "positions_angstrom": {"Al": [[6.632, 3.068, 6.114], [7.658, 6.015, 2.831], [0.808, 1.103, 9.881], [1.726, 3.707, 5.565], [5.58, 9.538, 10.316], [1.559, 8.393, 2.174], [0.714, 3.938, 0.666]], "B": [[1.404, 1.331, 7.208], [0.649, 8.116, 6.107], [5.296, 5.03, 8.939], [4.898, 9.331, 5.239], [6.345, 1.226, 1.912], [8.418, 6.721, 7.702], [6.221, 0.852, 4.549], [4.566, 2.783, 2.322], [8.08, 8.727, 4.036], [10.045, 5.358, 8.957], [5.315, 5.422, 6.295], [9.892, 4.924, 4.04], [1.828, 9.695, 4.576], [4.912, 2.614, 8.502], [9.418, 0.28, 3.896], [8.906, 9.616, 6.09], [1.59, 6.015, 3.577], [2.087, 6.183, 6.849], [2.808, 4.307, 2.823], [8.802, 4.417, 7.194], [2.899, 1.312, 5.426], [4.061, 7.451, 6.55], [3.017, 9.619, 0.191]], "Mg": [[4.492, 6.862, 3.565], [9.55, 2.29, 5.446], [9.143, 9.6, 1.172], [4.428, 10.39, 7.855], [4.176, 10.353, 2.672], [3.256, 1.99, 0.166], [9.49, 7.158, 0.119]], "O": [[0.237, 6.017, 3.582], [3.015, 2.581, 5.056], [3.618, 1.827, 2.081], [2.352, 4.914, 4.06], [0.77, 0.724, 8.211], [1.123, 9.462, 3.466], [0.248, 5.369, 10.147], [7.549, 7.727, 7.781], [4.644, 6.518, 5.658], [4.757, 3.809, 9.234], [4.228, 1.562, 8.987], [9.456, 6.596, 8.652], [6.028, 8.119, 0.721], [1.678, 8.966, 5.718], [9.686, 1.487, 3.278], [3.082, 9.013, 1.453], [3.929, 9.33, 9.649], [4.124, 4.022, 2.782], [0.942, 6.784, 6.378], [5.539, 0.4, 1.02], [0.169, 8.239, 1.197], [6.295, 9.835, 8.742], [8.834, 9.656, 3.215], [0.063, 3.965, 4.81], [8.589, 4.866, 3.709], [1.457, 2.704, 10.143], [7.757, 7.57, 3.517], [8.53, 8.945, 9.887], [2.702, 0.897, 6.769], [1.938, 4.352, 1.819], [9.65, 3.37, 1.395], [5.867, 4.512, 5.509], [0.851, 2.339, 6.46], [4.509, 8.755, 6.487], [5.716, 2.497, 7.436], [7.75, 1.215, 1.546], [9.804, 8.466, 6.232], [2.25, 4.866, 6.782], [5.887, 6.075, 2.346], [5.887, 2.596, 2.079], [9.778, 4.288, 8.168], [7.951, 6.266, 1.04], [2.804, 0.28, 4.483], [5.392, 0.176, 5.485], [10.015, 0.858, 0.686], [2.173, 0.23, 0.073], [4.641, 8.765, 4.054], [8.238, 5.636, 6.891], [5.394, 5.52, 7.666], [9.58, 0.29, 5.255], [8.519, 10.13, 7.359], [6.058, 0.498, 3.249], [2.363, 7.015, 3.064], [8.324, 3.311, 6.599], [3.055, 7.08, 7.353], [7.771, 9.164, 5.278], [5.752, 5.785, 9.977], [7.029, 1.845, 4.952]], "Si": [[9.214, 1.875, 1.704], [7.782, 9.221, 8.473], [6.33, 6.574, 0.816]]}}, "run_times": ["melt and quench on the learned potential PET-MAD-S 1.6, 6 runs (98 to 101 atoms): 3,322 to 4,966 s each on 4 vCPUs (AMD EPYC, Intel Xeon).", "r²SCAN+rVV10 relaxation in VASP, 6 runs (98 to 101 atoms): 167 to 423 s each on 16 vCPUs (AMD EPYC, Intel Xeon).", "r²SCAN response to a field in VASP, 4 runs (98 to 101 atoms): 586 to 1,064 s each on 16 vCPUs (AMD EPYC, Intel Xeon).", "r²SCAN+rVV10 force constants in VASP, 4 runs (98 to 101 atoms): 297 to 602 s each on 16 vCPUs (AMD EPYC, Intel Xeon).", "r²SCAN+rVV10 elastic constants in VASP, 6 runs (98 to 101 atoms): 520 to 1,074 s each on 16 vCPUs (AMD EPYC, Intel Xeon).", "HSE06 levels in VASP, 4 runs (98 to 101 atoms): 86 to 131 s each on 16 vCPUs (AMD EPYC).", "r²SCAN optical spectrum in VASP, 4 runs (98 to 101 atoms): 293 to 522 s each on 16 vCPUs (AMD EPYC, Intel Xeon).", "r²SCAN response to a field in VASP (again, by damped steps, as the Born charges had missed their sum rule) (98 atoms): 978 s on 16 vCPUs (Intel Xeon)."]}